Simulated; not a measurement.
{"formula": "VNiCuZn", "space_group": "P4mm", "property": "Bader charges", "method": {"name": "r²SCAN, with Bader's analysis of the density", "program": "our DFT code", "known_error": "In our tests on over 100 crystals, our DFT code's and VASP's mean charges of an element differed by 0.01 e in the median, and by about 0.3 e at most, in perchlorates, where our DFT code's match a calculation with all the electrons."}, "notes": ["A Bader charge is not an oxidation state: in a salt it's usually smaller, and in an alloy it also counts how the atoms share the space.", "Our own script averages the atoms' charges, and gives any maximum of the density on a bond between two like atoms of a non-metal or metalloid to those atoms.", "Electrons between the atoms, as in an electride, count as an atom's unless the density has a maximum there.", "The remaining notes are on the crystal's structure and ground state.", "r²SCAN can give a metal moments that are too large, or that the real one lacks, and can choose the wrong order."], "structure": {"cell": {"a": 2.588, "c": 7.232}, "sites": [["V", "1a", 0, 0, 0], ["Ni", "1b", 0.5, 0.5, 0.244], ["Cu", "1b", 0.5, 0.5, 0.7328], ["Zn", "1a", 0, 0, 0.4806]], "relaxed_in": "r²SCAN", "starting_structure": "a calculated one from the Alexandria database"}, "values": {"mean_charges_e": {"V": 0.81, "Ni": -0.55, "Cu": -0.42, "Zn": 0.16}, "mean_basin_volumes_Å3": {"V": 10.7, "Ni": 12.7, "Cu": 13.3, "Zn": 11.6}}, "ground_state": {"method": "r²SCAN", "program": "our DFT code", "energy_above_hull_meV_per_atom": 53, "magnetic_order": "antiferromagnetic"}, "run_times": {"this_property": ["Our DFT code, r²SCAN single point with Bader charges (8 atoms, 2,268 k-points, spin-polarised): 73 s on 16 vCPUs (AMD EPYC)."]}}